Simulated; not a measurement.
{"formula": "MgHg4Te5", "space_group": "I-4m2", "property": "lattice thermal conductivity", "of": {"temperature_K": 300}, "method": {"name": "the phonons' Boltzmann equation with three-phonon, four-phonon and isotope scattering, and wave-like tunnelling between branches, on forces from r²SCAN+rVV10", "program": "The DFT code, phono3py 4.13 and FourPhonon 1.3, with our own scripts for the force constants", "known_error": "In our tests near 300 K, some in PBEsol, crystals that were too anharmonic for this method or had imaginary modes came out at 0.3 to 4 times the measured value."}, "notes": ["Mg and Hg are ordered here on sites with like surroundings, over which a real sample may mix them at random. The conductivity is the ordered model's. Scattering by disorder is left out, so the disordered alloy's may be several times lower, above all where it mixes unlike masses.", "An element's sites are numbered in the order in which the structure lists them.", "Wavevectors q are in the reciprocal axes of the conventional cell.", "The values leave out spin–orbit coupling.", "The remaining notes are on the crystal's structure and ground state.", "With spin–orbit coupling a gap in r²SCAN+rVV10 is usually too narrow, so it needn't be nearer the real one than the gap without."], "caution": "Some of these results are doubtful; see the notes after them.", "structure": {"cell": {"a": 4.612, "c": 32.401}, "sites": [["Mg", "2a", 0, 0, 0], ["Hg", "4e", 0, 0, 0.1996], ["Hg", "4e", 0, 0, 0.401], ["Te", "2c", 0, 0.5, 0.25], ["Te", "4f", 0, 0.5, 0.0481], ["Te", "4f", 0, 0.5, 0.6493]], "relaxed_in": "r²SCAN+rVV10", "starting_structure": "a calculated one from the Materials Project"}, "values": {"conductivity_W_per_m_K": null}, "ground_state": {"method": "r²SCAN+rVV10", "program": "dft", "energy_above_hull_meV_per_atom": 7, "magnetic_order": "none"}, "notes_on_the_results": {"notes": ["The conductivity isn't settled, since at 300 K the calculated widths of its phonons are on average 9.7% of their frequencies, and we trust this perturbation theory only up to 8%. Without four-phonon scattering, whose calculated rates are unsure once they are so high, the mean width would be 4.3%. The fitted force constants give no imaginary phonon.", "The solution itself came to 0.49 W/(m K), as a mean over directions. That and the figures below may be far off, and count as no values. In our tests, crystals that were too anharmonic mostly came out at 0.4 to 0.9 times their measured conductivities, but CuI at 4 times. The force constants were fitted to the forces in 128 randomly displaced supercells, without the long-range forces of Born charges, for which the crystal's gap in r²SCAN+rVV10 is too narrow.", "By direction, the solution came to 0.55 W/(m K) in the plane of a and b, and 0.39 along c.", "The heat capacity is 1.17 MJ/(m³ K). In displacements as large as classical thermal motion's, the cubic forces are 27% of the harmonic ones. The strongest bonds set that figure, which says little of a loosely held atom. Over all the modes, most of which carry little heat, the phonons' widths are on average 9.7% of their frequencies, and would be 4.3% without four-phonon scattering. Four-phonon collisions make 46% of the scattering of those that carry the heat.", "Half of the heat is carried by phonons below 26 cm⁻¹, and nine tenths below 72, in a spectrum that reaches 264 and whose widest gap runs from 143 to 232. Half is carried by free paths of over 5.9 nm, in modes that hold 1.3% of the heat capacity. Half is carried by phonons that are faster than 1.3 km/s, and half by those that live longer than 4.0 ps. These medians follow whichever modes still carry the heat, so more scattering can raise them.", "By frequency, in steps of 10 cm⁻¹ from zero, the shares of the heat are 29, 14, 11, 3, 9, 13, 10, 5 and 2%, with 3% above 90. By branch, counted from the lowest at each wavevector, the first 6 carry 22, 16, 2, 2, 2 and 2%, and the other 24 together 55%.", "These are the 8 modes with the largest shares of the heat on this mesh of 1,014 wavevectors, each with its number of equivalent wavevectors, its frequency, speed and lifetime, and their joint share: branch 1 at q = (1/13, 0, 1/3), ×8, 7 cm⁻¹, 1.2 km/s, 96 ps, 5.2%; branch 2 at q = (1/13, 0, 1/3), ×8, 8 cm⁻¹, 1.3 km/s, 76 ps, 5.1%; branch 2 at q = (1/13, 0, 0), ×4, 8 cm⁻¹, 1.5 km/s, 67 ps, 4.0%; branch 1 at q = (0, 0, 1/3), ×2, 5 cm⁻¹, 1.6 km/s, 190 ps, 3.0%; branch 2 at q = (0, 0, 1/3), ×2, 5 cm⁻¹, 1.6 km/s, 190 ps, 3.0%; branch 1 at q = (1/13, 0, 0), ×4, 5 cm⁻¹, 0.94 km/s, 120 ps, 2.8%; branch 9 at q = (1/13, 1/13, 1/3), ×8, 24 cm⁻¹, 2.2 km/s, 13 ps, 2.3%; branch 9 at q = (1/13, 0, 2/3), ×8, 26 cm⁻¹, 2.4 km/s, 12 ps, 2.1%. The modes nearest Γ also stand for the longer waves that the mesh misses, so their shares, and those of the lowest frequencies, depend on the mesh. The four-phonon rates are sampled at random, so the lifetime and share of a mode that is scattered mostly that way can be far off.", "It would be 157% higher without four-phonon scattering, 1% higher with one isotope of each element, and the same by relaxation times, which treat every collision as resisting the flow. The rise without four-phonon scattering is more than those collisions' share suggests, partly since it rests on modes with little other scattering, which are sampled coarsely. Tunnelling between modes gives 19% of it, or 0.09 W/(m K), which is left out of the shares of the heat above. Our own correction for the longest sound waves, which phono3py's mesh samples poorly, gives 8% of the conductivity. In grains of 100 nm, whose walls scatter every phonon, it is 0.41 W/(m K), or 84% as much. Of the heat in those grains, tunnelling aside, half is carried below 43 cm⁻¹ and nine tenths below 74, and the lowest three branches carry 27%. With the bulk crystal's tunnelling, the conductivity within such a grain is 0.47 W/(m K) along a, 0.47 along b and 0.27 along c. Tunnelling isn't calculated again for the mean values without four-phonon scattering, with one isotope of each element and in grains, but is held at 0.09 W/(m K).", "By the fitted force constants, the lowest optical mode at Γ is 13 cm⁻¹, moving the atoms mostly perpendicular to c, with 78% of its kinetic energy on Hg (56% on Hg1 and 22% on Hg2) and 22% on Te (10% on Te3 and 10% on Te1); and the lowest mode of the waves that double the cell, at q = (1/2, 1/2, 0), is 11 cm⁻¹, with 78% of its kinetic energy on Hg (42% on Hg1 and 36% on Hg2) and 22% on Te (10% on Te3). Under 40 cm⁻¹ the fit can be off by tens of cm⁻¹, and can hide a weak instability.", "At 300 K its phonons are strongly damped. Heat then also shifts their frequencies, which is left out, and can change the value by a third or more.", "Its harmonic spectrum, by frozen waves, leaves it unsettled whether any mode is imaginary.", "The remaining notes are on the crystal's structure and ground state.", "In r²SCAN+rVV10, a gap as narrow as this crystal's is often half the real one, or less."]}, "run_times": {"this_property": ["Drawing of randomly displaced supercells: 1 s on 4 vCPUs (AMD EPYC).", "r²SCAN+rVV10 single point, 74 runs: from 37 s (30 atoms, 24 k-points) to 11 min (50 atoms, 18 k-points) on 4 vCPUs, summing to 2.6 h.", "r²SCAN+rVV10 single point, 55 runs: from 18 s (30 atoms, 24 k-points) to 80 s (30 atoms, 72 k-points) on 16 vCPUs, summing to 39 min.", "r²SCAN+rVV10 single point, 3 runs: from 3 s (30 atoms, 24 k-points) to 4 s (50 atoms, 24 k-points) on one H100 GPU, summing to 11 s.", "phono3py and FourPhonon, phonon Boltzmann transport with three-phonon scattering and randomly sampled four-phonon processes, after a fit of force constants to given forces (10 atoms, 1,014 three-phonon q-points): 4.1 min on 16 vCPUs (Intel Xeon).", "Together these used 22 vCPU-hours and 11 s of an H100."]}}